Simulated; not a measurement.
{"formula": "Ca6As2PS", "space_group": "P2_1/c", "property": "orbital make-up of the electronic states", "method": {"name": "r²SCAN+rVV10, with Löwdin's projections of the states", "program": "our DFT code", "known_error": "In our tests on 61 crystals, our DFT code and VASP agreed within 0.05 eV on a centre and 1 point on a share nine times in ten, but another choice of orbitals often changes a share by 10 to 60% of itself, and typically moves a centre by 0.1 eV, or by 0.3 for an early metal's d and 0.7 for a metal's p."}, "notes": ["Our DFT code projects the states on free atoms' orbitals, made orthogonal by Löwdin's method, and our own script averages over energy, so counts and shares are approximate.", "A shell's centre is the mean energy of the middle 80% of its filled states, over all its element's atoms, and its marks are the means around their 10% and 90% points. Its count includes its share of the bonds, so a formally empty shell has one too.", "Energies are from the Fermi level, and states are counted down to −17 eV. A shell may have gaps between its marks, so its centre is a mean and needn't be a level. Weight in a distant band can pull a mark far out, and the centre too.", "Densities of states are of both spins, and are converged to about 5%, except beside narrow peaks and in dips. Those at the Fermi level are averaged over about 0.1 eV, so beside a steep edge they take in its tail.", "The rest of the states lies in shells that aren't named, such as most elements' outer s, or in no orbital, as between the atoms. Most metals' empty p shells aren't projected on, so their neighbours' counts and shares take in part of that weight.", "The empty d shell of Ca is projected on for the shares, and not for the counts.", "The d shell of Ca is wide enough to take in part of the neighbours' states, so its weight at the Fermi level can be too high."], "caution": "The crystal's structure or ground state is in some doubt; see the notes after the results.", "structure": {"cell": {"a": 6.965, "b": 7.724, "c": 12.263, "beta": 124.3}, "sites": [["Ca", "4e", 0.0998, 0.0635, 0.2491], ["Ca", "4e", 0.25, 0.6899, 0.0717], ["Ca", "4e", 0.3932, 0.1854, 0.073], ["As", "4e", 0.2878, 0.0935, 0.7482], ["P", "2a", 0, 0, 0], ["S", "2d", 0.5, 0, 0.5]], "relaxed_in": "r²SCAN+rVV10", "starting_structure": "a calculated one from the Alexandria database"}, "values": {"filled_shells": {"As 4s": {"electrons_per_atom": 1.8, "centre_eV": -10.71, "lower_mark_eV": -10.8, "upper_mark_eV": -10.1}, "As 4p": {"electrons_per_atom": 4.9, "centre_eV": -2.56, "lower_mark_eV": -3.5, "upper_mark_eV": -1.9}, "P 3p": {"electrons_per_atom": 5.0, "centre_eV": -2.68, "lower_mark_eV": -3.5, "upper_mark_eV": -1.8}, "S 3p": {"electrons_per_atom": 5.4, "centre_eV": -4.75, "lower_mark_eV": -5.0, "upper_mark_eV": -3.5}}, "states_at_the_fermi_level_per_eV_per_atom": 0.16, "mean_states_per_eV_per_atom_in_ranges_from_the_fermi_level": {"−1.5 to 0 eV": 0.066, "−0.3 to 0 eV": 0.29, "0 to 0.3 eV": 0.18, "0 to 1.5 eV": 0.61}, "shares_at_the_fermi_level_percent": {"Ca 3d": 65, "As 4p": 6, "P 3p": 2, "As 4s": 1, "S 3p": 1, "the rest": 25}, "states_at_the_fermi_level_per_eV_per_atom_of_its_element": {"Ca 3d": 0.18, "As 4s": 0.006, "As 4p": 0.049, "P 3p": 0.025, "S 3p": 0.012}}, "ground_state": {"method": "r²SCAN+rVV10", "program": "our DFT code", "energy_above_hull_meV_per_atom": 110, "magnetic_order": "ferromagnetic", "kind_of_order_is_decided_in_this_method": false}, "notes_on_the_results": {"notes": ["Within 1.5 eV of the Fermi level the density of states, per eV and atom and averaged over about 0.1 eV, is highest (0.92) at the upper end of that range. Unaveraged, it is under 0.002, as in a gap or a very light band, from about −1.56 to −0.56 eV.", "The remaining notes are on the crystal's structure and ground state.", "DFT often gives a metal weak moments that the real one lacks, so this one's may not be real.", "The ground state's bands, in r²SCAN+rVV10, touch or overlap only slightly, and that functional can close a real gap."]}, "run_times": {"this_property": ["Our DFT code, r²SCAN+rVV10 single point with density of states, 2 runs (20 atoms, 100 k-points, 630-point k-mesh for the density of states, spin-polarised): 5.8 to 6.1 min each on 16 vCPUs (Intel Xeon).", "Of these, the runs added for the analysis of the shells (methods run: r²SCAN+rVV10) used 97 vCPU-minutes.", "Of these, the runs added for the analysis of the Fermi level (methods run: r²SCAN+rVV10) used 93 vCPU-minutes.", "A calculation may also rest on runs that weren't added for it."]}}